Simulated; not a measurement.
{"formula": "Na3WO4Cl", "space_group": "P4/nmm", "property": "the gap's shift by zero-point motion and by warming, and its slope", "method": {"name": "the gap with temperature, starting from the crystal as relaxed in r²SCAN", "program": "VASP 6.6.1; our DFT code; the learned potential PET-OMAD; the learned potential PET-MAD", "settings": {"functional": "r2SCAN"}, "run_in": "r²SCAN", "by_quantity": ["band gap: r²SCAN's gap plus its shift to 300 K, by r²SCAN's harmonic phonons, and in part a learned potential's expansion of a structure that it relaxed and DFT didn't", "slope of the gap with temperature, zero-point shift of the gap: r²SCAN's harmonic phonons, and in part a learned potential's expansion of a structure that it relaxed and DFT didn't"], "in_general": "Second-order perturbation theory (Allen, Heine and Cardona, non-adiabatic) shifts the ground state's band edges by PBEsol's or r²SCAN's harmonic phonons, corrected for long polar waves. Thermal expansion comes from a learned potential, which relaxes the crystal itself, and its effect from the ground state's method. Anharmonicity, spin–orbit coupling and excitons are omitted. PBE's zero-point shifts mostly lie within 25% of measured ones (Miglio and others, 2020), and slopes are usually too gentle. A run that names no functional takes r²SCAN where the tool allows that for the crystal, and otherwise PBEsol. In our tests on 15 crystals, r²SCAN's zero-point shifts were 40% over measured ones at the median. PBEsol's shifts are ABINIT's or Quantum ESPRESSO 7.5's, with our own pseudopotentials. r²SCAN's are VASP's, from displaced supercells. Our scripts join the sums and work out α, the expansion, supercells' force constants and, outside ABINIT, the longest waves."}, "caution": "Some of these results are doubtful; see the notes after them.", "structure": {"origin_choice": 2, "cell": {"a": 7.466, "c": 5.31}, "sites": [["Na", "2c", 0.25, 0.25, 0.3536], ["Na", "4d", 0, 0, 0], ["W", "2b", 0.75, 0.25, 0.5], ["O", "8i", 0.25, 0.5593, 0.298], ["Cl", "2c", 0.25, 0.25, 0.8386]], "relaxed_in": "r²SCAN", "starting_structure": "a measured one from the Crystallography Open Database"}, "values": {"zero-point_shift_of_the_gap_with_r²SCAN's_phonons_in_meV": -686, "shift_of_the_gap_at_300_K_from_the_static_crystal's_with_r²SCAN's_phonons_in_meV": -986, "change_of_the_gap_with_temperature_near_300_K_with_r²SCAN's_phonons_in_meV/K": -1.639, "change_of_the_gap_with_temperature_near_300_K_at_a_fixed_lattice_with_r²SCAN's_phonons_in_meV/K": -1.504, "zero-point_shift_of_the_gap_at_a_fixed_lattice_with_r²SCAN's_phonons_in_meV": -673, "shift_of_the_gap_at_300_K_at_a_fixed_lattice_with_r²SCAN's_phonons_in_meV": -949, "band_gap_at_300_K_with_r²SCAN's_phonons_in_eV": 4.3, "Fröhlich_coupling_α_of_the_more_strongly_coupled_carrier_with_r²SCAN's_phonons": 14.5}, "notes_on_the_results": {"notes": ["The gap with temperature, by the non-adiabatic theory of Allen, Heine and Cardona in VASP, with r²SCAN's electrons and harmonic phonons in the ground state's own cell. Between the ground state's band edges this calculation has a gap of 5.25 eV.", "At a fixed lattice, zero-point motion moves the valence edge (at Z) by +444 meV and the conduction edge (at Γ) by −229, and so the gap by −673. At 300 K these are +619, −331 and −949 meV.", "For comparison, the long-range field of polar phonons alone would bind a hole by 605 meV (α = 15, with ⟨√m⟩² = 13 electron masses), and an electron by 146 meV (α = 3.5, with ⟨√m⟩² = 0.76 electron masses). That is Fröhlich's αħω, with ε∞ = 2.5, ε₀ = 5.5 and a mean polar phonon of 42 meV. The Born charges and ε∞ are by perturbation theory in our DFT code, with r²SCAN.", "The phonons' mean energy is 37 meV. The atoms' root mean square displacements along one axis at 0 and 300 K are, in pm: O 6.6 and 12.4; Na 6.7 and 12.2; Cl 6.0 and 11.9; W 3.3 and 8.8.", "The thermal expansion is by the quasi-harmonic approximation to first order, in the learned potential PET-OMAD, on a structure that the potential relaxed and DFT didn't. Put on the ground state's own cell, it changes the volume by +1.32% at 0 K and +3.43% at 300 K, by which temperature it has changed a by +1.38% and c by +0.64%. In r²SCAN that moves the gap by −13 and −37 meV, with a slope of −0.135 meV/K near 300 K. A second learned potential, PET-MAD, gives its own expansion, likewise of a structure that it relaxed, by which the gap in r²SCAN moves by −16 and −47 meV, with a slope of −0.156 meV/K. Such potentials' expansions are typically 10 to 20% off measurement, and they often err on which axis expands more.", "In all, the gap lies −686 meV from the static crystal's at 0 K, and −986 meV at 300 K. Near 300 K it changes by −1.639 meV/K: −1.504 by vibrations and −0.135 by expansion. With r²SCAN's static gap of 5.29 eV, that leaves 4.30 eV at 300 K.", "The phonons were calculated in one supercell, of 72 atoms and with one wave vector for its electrons, and interpolated to a mesh of 10×10×16, with a correction for longer polar waves. Halving that mesh moves the shifts at 0 and 300 K by 19 and 4 meV, and the slope by 0.08 meV/K. Another valley lies close to the valence edge, and may shift differently. A hole couples so strongly that it may well trap itself, which this theory leaves out. The sum's broadening, of 20 meV, makes the polar phonons' part of the slope a tenth or two too steep. Spin–orbit coupling is left out, which with W can change an edge and its shift."], "on_the_method": {"caveats": ["Another valley lies close to the valence edge, and may shift differently. A hole couples so strongly that it may well trap itself, which this theory leaves out.", "A second learned potential, PET-MAD, gives its own expansion, likewise of a structure that it relaxed, by which the gap in r²SCAN moves by −16 and −47 meV, with a slope of −0.156 meV/K. Such potentials' expansions are typically 10 to 20% off measurement, and they often err on which axis expands more."]}}, "run_times": {"this_calculation": ["Our DFT code, r²SCAN single point, 8 runs (18 atoms): from 9 s to 12 s (both of those: 175 k-points) on 4 vCPUs, summing to 85 s.", "Our DFT code, r²SCAN DFPT permittivity and Born charges with their ground state (18 atoms, 45 k-points, further k-points of its own for the field's response): 20 s on 16 vCPUs (Intel Xeon).", "The learned potential PET-OMAD, relaxation, and quasi-harmonic phonons in supercells (18-atom unit cell): 2.7 min on 4 vCPUs (Intel Xeon).", "Our DFT code, r²SCAN single point with band energies, 9 runs (18 atoms, 45 k-points): from 6 s (bands at 16 k-points) to 18 s (bands at 32 k-points) on 4 vCPUs, summing to 1.7 min.", "The learned potential PET-MAD, relaxation, and quasi-harmonic phonons in supercells (18-atom unit cell): 3.2 min on 4 vCPUs (Intel Xeon)."]}}